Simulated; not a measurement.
{"material": "amorphous La₂O₃", "defect": "Cd in place of La", "method": "These results are calculated by density functional theory, in the hybrid HSE06 unless a key names another functional. The film is modelled by 6 periodic cells, with no surface, which were chosen from 9 for a low energy and a wide gap. First the learned potential PET-MAD-S 1.6 quenched them from the melt at about 400 K/ps, with springs to keep hot anions from pairing. r²SCAN then aged each by keeping whichever of over 100 local disturbances lowered it, and r²SCAN+rVV10 relaxed it to zero stress. Plain r²SCAN then relaxed its atoms once more. Each site is a random La atom of a cell. The film only relaxes about the defect, and isn't melted or annealed with it, so an impurity that was there during growth may be bonded otherwise. Our plane-wave PAW DFT code relaxed each charge at fixed volume and spin, first in r²SCAN (500 eV) from distorted starts and from the neighbouring charges' structures, and then in HSE06 (450 eV) from the best of those, at Γ. Spin–orbit coupling and zero-point motion are left out. Charged cells have Kumagai and Oba's correction, and vertical levels that of Gake et al., both in our own code, with the film's dielectric constants from perturbation theory in r²SCAN, at Γ in one to three of its cells.", "known_error": "In our tests, mostly on vacancies, H and main-group guests in oxides and nitrides, a site's thermodynamic level in HSE06 moved by 0.05 eV in VASP at the same structures (root mean square), by 0.2 in a cell four times as large, and by 0.2 with 60% more starts, which moved a mean of six sites by 0.1. Most hardly moved, and a few by 1 eV or more. Those starts moved HSE06's vertical levels by 0.4 eV, and formation energies in both HSE06 and r²SCAN by 0.2, apart from two sites in Si₃N₄. Where we compared them, HSE06's gaps of such cells lay from about 1.5 eV under measured ones (SiO₂ and AlN) to about 1 over (Nb₂O₅), so whether a level near an edge is in a real film's gap isn't settled.", "check_against_measurements": "In HSE06, eleven vertical levels in amorphous oxides were 0.9 eV from measured absorption, photoemission and detrapping energies (root mean square), which misses our bar of 0.6, though an absorption also has the attraction that these leave out. The error in a change was 1.2 eV, against 2.1 for predicting none. HSE06's thermodynamic levels in two silicate glasses failed against redox potentials in melts: under 80% of pairs were in order, and changes were worse than predicting none. A melt compensates each charge and these cells don't, and the errors follow the defect's charge, by about 1 eV for each unit.", "definitions": "A level is the Fermi level at which two relaxed charges are equal in energy, whatever barrier lies between them. A vertical level keeps the atoms of its first charge, and has no attraction between electron and hole. Each method's edges are its own highest filled and lowest empty levels of the same cell with nothing added. They can be tail states, and they and the film's own traps can lie on the miscoordinated atoms that a fast quench leaves. U is the level at which a charge gains an electron less that at which it loses one. It is given only at sites where every carrier is on or beside the defect, and the spin on the Cd changes in both steps with no bond between anions made or broken, so its mean needn't be the difference of the mean levels. A carrier counts as spread if under about half of it lies in a sphere of 15 atoms' volume. So small a cell can't hold a shallow, hydrogen-like state. A state with no unpaired electron is spin-restricted. Each method has its own state of each charge, which is the lowest that it found, except that one with a spread carrier has to be 0.7 eV lower to count, and one with a carrier trapped elsewhere 0.5 eV. Charges that weren't tried can be lower, as the film itself can trap further carriers. A bond is any contact within 0.45 Å of the covalent radii's sum that no third atom bridges at over 80°. Formation energies have the Fermi level at the method's own valence edge, and exchange atoms with hcp Cd and double hcp La. They leave out what the glass itself gained, where undoing the defect shows a gain. If the Cd held all the change, its formal valence would be the charge plus 3. An atom's spin or share is that in its Voronoi cell.", "charges_tried": ["0", "−1"], "site": "2 of 6", "caution": "Some of these results are doubtful; see the notes after them.", "place_angstrom": [11.58, 1.24, 11.37], "bonds_of_the_La_that_was_there_in_r2scan": "O at 2.35, O at 2.39, O at 2.43, O at 2.50, O at 2.53, O at 2.63 Å", "the_host_cells_atoms_by_number_of_bonds_in_r2scan": {"La": {"5": 3, "6": 22, "7": 17}, "O": {"3": 2, "4": 45, "5": 16}}, "structure_before_relaxing_made_from_the_r2scan_host": {"lattice_angstrom": [[12.335, 0.01, 0.877], [-0.002, 11.913, -0.196], [0.878, -0.191, 12.396]], "positions_angstrom": {"La1": [11.72, 5.11, 2.46], "La2": [-0.55, 11.29, 6.89], "La3": [0.9, 1.71, 1.1], "La4": [11.91, 8.24, 10.0], "La5": [2.47, 1.95, 6.88], "La6": [9.35, 4.81, 5.57], "La7": [5.28, 7.83, 4.28], "La8": [2.35, 6.82, 10.93], "La9": [1.89, 8.21, 2.51], "La10": [5.73, 7.85, 12.79], "La11": [8.53, 6.84, 8.87], "La12": [2.26, 8.27, 6.53], "La13": [7.99, 1.18, 5.45], "La14": [8.39, 9.95, 6.96], "La15": [6.01, 4.24, 5.28], "La16": [12.45, 4.73, 8.74], "La17": [10.78, 10.87, 4.15], "La18": [6.68, 4.96, 1.93], "La19": [8.9, 7.6, 3.57], "La20": [12.09, 2.6, 5.4], "La21": [7.6, 1.67, 12.26], "La22": [9.28, 2.29, 2.24], "La23": [8.81, 10.61, 10.52], "La24": [4.78, 1.64, 3.23], "La25": [5.71, 0.94, 9.25], "La26": [4.99, 11.0, 5.89], "La27": [4.18, 5.23, 8.03], "La28": [11.47, 10.15, 0.89], "La29": [1.86, 11.37, 3.78], "La30": [7.36, 10.86, 2.18], "La31": [6.46, 4.61, 10.71], "La32": [4.02, 11.33, 0.02], "La33": [5.31, 8.68, 8.92], "La34": [8.42, 8.11, 0.33], "La35": [2.36, 10.85, 9.66], "La36": [3.16, 4.82, 1.18], "La37": [2.68, 2.66, 10.33], "La38": [10.42, 4.86, 11.69], "La39": [9.26, 2.66, 8.71], "La40": [11.43, 7.8, 6.16], "La41": [2.6, 4.99, 4.57], "O42": [13.7, 0.99, 9.83], "O43": [10.68, 9.62, 11.58], "O44": [9.04, 0.3, 3.48], "O45": [5.75, 0.48, 1.49], "O46": [4.12, 3.51, 6.28], "O47": [9.9, 0.02, 6.37], "O48": [3.83, 12.54, 10.68], "O49": [4.22, 10.81, 8.15], "O50": [10.41, 9.34, 8.23], "O51": [6.82, 8.51, 2.63], "O52": [7.16, 2.91, 3.63], "O53": [9.44, 6.22, 1.58], "O54": [1.07, 9.84, 7.94], "O55": [4.53, 5.93, 11.65], "O56": [6.68, -0.18, 10.95], "O57": [13.6, 3.72, 6.82], "O58": [6.92, 11.98, 7.09], "O59": [12.28, 0.83, 3.84], "O60": [8.77, 4.7, 9.81], "O61": [4.46, 9.42, 14.0], "O62": [2.85, 0.79, 2.04], "O63": [1.49, 7.08, 4.57], "O64": [8.97, 3.46, 13.06], "O65": [13.6, 8.9, 11.7], "O66": [9.36, 6.72, 6.78], "O67": [0.82, 0.82, 5.74], "O68": [2.44, 3.52, 12.39], "O69": [7.61, 9.08, 9.07], "O70": [3.99, 6.8, 2.36], "O71": [4.2, 6.32, 5.82], "O72": [7.81, 3.28, 6.62], "O73": [9.55, 9.46, 2.18], "O74": [2.21, 4.11, 8.59], "O75": [9.97, 7.04, 10.69], "O76": [10.15, 0.45, 9.63], "O77": [0.04, 12.14, -0.8], "O78": [4.74, 3.26, 9.47], "O79": [6.17, 6.3, 8.95], "O80": [8.75, 0.69, 0.34], "O81": [6.63, 6.41, 0.06], "O82": [4.5, 4.07, 3.35], "O83": [7.11, 6.02, 4.21], "O84": [11.06, 3.02, 0.91], "O85": [7.36, 2.37, 10.06], "O86": [0.24, 6.95, 7.19], "O87": [5.2, 3.7, 0.49], "O88": [6.73, 9.67, 0.01], "O89": [1.15, 6.62, 0.94], "O90": [3.41, 9.48, 4.81], "O91": [10.41, 3.51, 3.92], "O92": [3.61, 9.33, -1.38], "O93": [6.29, -0.03, 4.3], "O94": [11.18, 3.22, 10.17], "O95": [3.25, 7.37, 8.6], "O96": [12.62, 5.98, 11.01], "O97": [12.51, -1.95, 6.03], "O98": [9.59, 9.13, 5.15], "O99": [1.11, 3.88, 2.87], "O100": [6.24, 9.04, 6.2], "O101": [10.73, 3.74, 7.1], "O102": [12.7, 9.93, 2.89], "O103": [10.87, 6.38, 4.28], "O104": [3.54, 0.73, 5.07], "Cd105": [11.58, 1.24, 11.37]}}, "gap_in_hse06_ev": 4.82, "gap_in_r2scan_ev": 3.8, "levels": [{"charges": "0/−1", "above_valence_edge_in_hse06_ev": 0.53, "below_conduction_edge_in_hse06_ev": 4.29, "above_valence_edge_in_r2scan_ev": 0.12, "notes_on_hse06": ["Here the spin changes on the atoms beside the Cd, and hardly on the Cd itself."]}], "vertical_levels": [{"from_charge": "0", "to_charge": "−1", "above_valence_edge_in_hse06_ev": 1.41, "below_conduction_edge_in_hse06_ev": 3.41}, {"from_charge": "−1", "to_charge": "0", "above_valence_edge_in_hse06_ev": -0.15, "below_conduction_edge_in_hse06_ev": 4.97, "notes_on_hse06": ["Here it lies within the valence band."]}], "gained_by_the_glass_itself_in_hse06_ev": 0.28, "gained_by_the_glass_itself_in_r2scan_ev": 0.6, "states_in_hse06": [{"charge": "0", "unpaired_electrons": 1, "carriers": "on or beside the defect", "lowest_of_the_charges_tried_at_fermi_levels": "below 0.53 eV", "bonds_of_the_added_Cd": "O at 2.16, O at 2.17, O at 2.17, O at 2.19, O at 2.38 Å", "atoms_with_most_spin": [{"atom": "O76", "spin": 0.32, "from_the_added_atom_angstrom": 2.2, "bonds": "Cd at 2.17, La at 2.51, La at 2.56, La at 2.77 Å"}, {"atom": "O80", "spin": 0.25, "from_the_added_atom_angstrom": 2.2, "bonds": "Cd at 2.17, La at 2.35, La at 2.68, La at 2.73, La at 2.77 Å"}, {"atom": "O42", "spin": 0.19, "from_the_added_atom_angstrom": 2.2, "bonds": "Cd at 2.16, La at 2.45, La at 2.46, La at 2.74 Å"}, {"atom": "O77", "spin": 0.15, "from_the_added_atom_angstrom": 2.2, "bonds": "Cd at 2.19, La at 2.43, La at 2.50, La at 2.52, La at 2.98 Å"}], "unpaired_electrons_tried_in_either_method": [1], "starts": {"HSE06": 4, "r²SCAN": 16}, "largest_force_ev_per_angstrom": 0.04, "relaxed_positions_of_atoms_that_moved_over_0.15_angstrom": {"La3": [1.05, 1.44, 1.15], "La4": [11.83, 8.35, 9.92], "La5": [2.64, 2.03, 6.99], "La6": [9.41, 4.69, 5.47], "La8": [2.22, 6.91, 10.9], "La10": [5.94, 7.85, 13.13], "La12": [2.35, 8.28, 6.67], "La15": [6.02, 4.28, 5.65], "La16": [12.53, 4.81, 8.57], "La18": [6.61, 4.76, 2.2], "La20": [12.32, 2.67, 5.37], "La21": [7.35, 1.73, 12.23], "La22": [9.53, 2.25, 1.99], "La23": [8.33, 10.59, 10.53], "La25": [5.8, 1.28, 8.86], "La27": [4.09, 5.06, 8.52], "La28": [11.63, 10.36, 0.82], "La29": [1.84, 11.36, 4.0], "La31": [6.72, 4.87, 10.92], "La32": [3.82, 11.16, 0.13], "La33": [5.26, 8.42, 9.13], "La34": [8.56, 8.26, 0.34], "La35": [2.35, 10.9, 9.4], "La36": [2.93, 4.66, 0.78], "La37": [0.93, 2.65, 10.48], "La39": [9.36, 2.84, 8.78], "La41": [2.7, 5.17, 4.31], "O42": [12.78, 0.52, 10.25], "O43": [10.65, 9.88, 11.49], "O46": [4.82, 3.12, 7.35], "O48": [2.55, 11.5, 11.76], "O49": [3.92, 9.77, 7.87], "O50": [10.37, 9.26, 8.11], "O52": [7.35, 3.05, 3.82], "O53": [9.63, 6.45, 1.53], "O55": [4.3, 5.39, 11.02], "O56": [6.31, -0.03, 10.84], "O57": [13.88, 3.9, 6.73], "O59": [12.4, 0.76, 4.04], "O61": [4.54, 9.35, 14.18], "O62": [2.89, 0.64, 2.23], "O65": [13.52, 8.97, 11.56], "O66": [9.56, 6.5, 6.85], "O67": [0.84, 0.9, 5.94], "O68": [2.57, 2.94, 12.11], "O70": [3.99, 6.59, 2.42], "O71": [4.34, 6.04, 5.94], "O72": [7.99, 3.23, 6.77], "O74": [2.07, 3.74, 8.72], "O75": [9.92, 7.19, 10.7], "O76": [9.73, 0.45, 9.63], "O77": [-1.09, 12.74, -0.23], "O78": [3.6, 0.69, 8.6], "O80": [8.34, 0.57, 0.28], "O81": [6.72, 6.4, 0.23], "O82": [4.64, 3.88, 3.81], "O84": [11.03, 3.78, 0.75], "O85": [7.09, 2.71, 10.09], "O87": [5.12, 3.75, 0.64], "O89": [1.28, 6.54, 0.83], "O91": [10.59, 3.46, 3.81], "O92": [3.75, 8.99, -1.13], "O94": [11.34, 3.41, 10.11], "O95": [3.15, 7.11, 8.68], "O97": [12.42, -1.82, 6.01], "O99": [1.31, 3.91, 2.69], "O100": [6.43, 9.09, 5.9], "O101": [10.9, 3.66, 7.05], "Cd105": [10.97, 0.31, 11.4]}}, {"charge": "−1", "unpaired_electrons": 0, "lowest_of_the_charges_tried_at_fermi_levels": "above 0.53 eV", "correction_included_in_hse06_ev": 0.12, "bonds_of_the_added_Cd": "O at 2.20, O at 2.27, O at 2.29, O at 2.35, O at 2.38 Å", "other_minima": [{"uncorrected_energy_over_this_in_hse06_ev": 0.06, "unpaired_electrons": 0}], "unpaired_electrons_tried_in_either_method": [0], "starts": {"HSE06": 2, "r²SCAN": 12}, "largest_force_ev_per_angstrom": 0.03, "relaxed_positions_of_atoms_that_moved_over_0.15_angstrom": {"La3": [1.07, 1.46, 1.15], "La5": [2.59, 1.97, 7.04], "La8": [2.22, 6.93, 10.93], "La10": [5.96, 7.85, 13.15], "La12": [2.38, 8.22, 6.68], "La15": [5.98, 4.29, 5.67], "La16": [12.53, 4.79, 8.58], "La18": [6.61, 4.75, 2.23], "La20": [12.3, 2.65, 5.37], "La21": [7.37, 1.7, 12.27], "La22": [9.57, 2.19, 1.93], "La23": [8.34, 10.63, 10.51], "La24": [4.75, 1.55, 3.35], "La25": [5.87, 1.31, 8.84], "La26": [4.91, 10.95, 6.06], "La27": [4.08, 5.02, 8.6], "La28": [11.66, 10.41, 0.81], "La29": [1.84, 11.35, 3.99], "La30": [7.36, 11.03, 2.13], "La31": [6.75, 4.87, 10.95], "La32": [3.82, 11.15, 0.14], "La33": [5.27, 8.38, 9.15], "La34": [8.58, 8.3, 0.35], "La35": [2.37, 10.9, 9.36], "La36": [2.94, 4.66, 0.79], "La37": [0.91, 2.61, 10.5], "La39": [9.37, 2.8, 8.83], "La41": [2.68, 5.16, 4.33], "O42": [12.98, 0.59, 10.11], "O43": [10.68, 9.91, 11.48], "O45": [5.6, 0.48, 1.48], "O46": [4.79, 3.13, 7.38], "O48": [2.58, 11.52, 11.73], "O49": [3.91, 9.66, 7.86], "O50": [10.37, 9.23, 8.11], "O52": [7.25, 3.04, 3.87], "O53": [9.66, 6.48, 1.54], "O54": [0.99, 9.82, 7.81], "O55": [4.3, 5.38, 11.05], "O56": [6.31, -0.02, 10.83], "O57": [13.87, 3.87, 6.74], "O59": [12.39, 0.75, 4.03], "O60": [8.89, 4.81, 9.89], "O61": [4.55, 9.34, 14.19], "O62": [2.87, 0.62, 2.26], "O65": [13.53, 8.99, 11.56], "O66": [9.61, 6.45, 6.91], "O67": [0.82, 0.89, 5.92], "O68": [2.6, 2.93, 12.1], "O70": [3.98, 6.59, 2.42], "O71": [4.31, 6.08, 5.92], "O72": [7.95, 3.21, 6.8], "O73": [9.62, 9.59, 2.11], "O74": [2.07, 3.7, 8.75], "O75": [9.93, 7.21, 10.72], "O76": [9.66, 0.47, 9.61], "O77": [-1.02, 12.78, -0.26], "O78": [3.78, 0.51, 8.39], "O79": [6.28, 6.18, 8.98], "O80": [8.29, 0.58, 0.46], "O81": [6.75, 6.4, 0.24], "O82": [4.61, 3.89, 3.82], "O83": [7.2, 6.0, 4.36], "O84": [11.04, 3.8, 0.77], "O85": [7.13, 2.72, 10.12], "O87": [5.13, 3.76, 0.67], "O89": [1.27, 6.53, 0.85], "O91": [10.56, 3.46, 3.84], "O92": [3.75, 8.96, -1.12], "O94": [11.34, 3.4, 10.14], "O95": [3.15, 7.06, 8.71], "O97": [12.4, -1.83, 6.0], "O99": [1.3, 3.89, 2.69], "O100": [6.43, 9.1, 5.92], "O101": [10.89, 3.62, 7.07], "Cd105": [11.0, 0.24, 11.34]}}], "notes_on_the_results": {"caution": ["This cell began to crystallise in the search, at one charge or more, by the strength of its Bragg reflections. So its levels and bonds needn't be an amorphous film's, and its searched states are given no formation energy."]}}